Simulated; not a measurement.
{"formula": "CuCd2GaS4", "space_group": "Cm", "property": "Raman spectrum", "method": {"name": "harmonic modes at Γ, from force constants, Born charges and Raman tensors by perturbation theory in r²SCAN, with Placzek's formula for a powder's areas at 532 nm and 300 K, off resonance", "program": "The DFT code, with our own scripts for the modes, their symmetries and their areas", "known_error": "In our tests on 40 insulators, half of 110 measured Raman lines were met within 1.4%, and nine in ten within 7%."}, "notes": ["Strongest means of largest area. Widths aren't calculated, and a narrow line may stand taller.", "Only a few kinds of bond are examined in naming a mode's motion, so it may also stretch others.", "Copper's filled 3d levels lie too high in r²SCAN, which often makes the gap far too narrow, so the electrons' response may be several times too large.", "Stability away from Γ wasn't calculated.", "The remaining notes are on the crystal's structure and ground state.", "r²SCAN puts Cu's and Ag's filled d levels too high, so such a compound's gap is typically 0.6 to 1.1 eV too narrow, and can close."], "caution": "Some of these results are doubtful; see the notes after them.", "values": {"lines_allowed_by_symmetry": 21, "strongest_line_cm-1": null, "strongest_line_percent_of_area": null, "strongest_line_efficiency_1e-9_per_cm_per_sr": null, "total_efficiency_1e-9_per_cm_per_sr": null, "lines": [{"frequency_cm-1": 47, "symmetry": "A″", "area_percent_of_strongest": null, "kinetic_energy_and_motion": "Cd 84%"}, {"frequency_cm-1": 49, "symmetry": "A″", "area_percent_of_strongest": null, "kinetic_energy_and_motion": "Cu 38%, Cd 33%, S 20%"}, {"frequency_cm-1": 50, "symmetry": "A′", "area_percent_of_strongest": null, "kinetic_energy_and_motion": "Cd 45%, Cu 38%"}, {"frequency_cm-1": 56, "symmetry": "A′", "area_percent_of_strongest": null, "kinetic_energy_and_motion": "Cd 63%, S 19%, Ga 16%"}, {"frequency_cm-1": 71, "symmetry": "A′", "area_percent_of_strongest": null, "kinetic_energy_and_motion": "Cd 40%, Cu 29%, Ga 17%"}, {"frequency_cm-1": 81, "symmetry": "A″", "area_percent_of_strongest": null, "kinetic_energy_and_motion": "Ga 54%, Cu 28%"}, {"frequency_cm-1": 114, "symmetry": "A′", "area_percent_of_strongest": null, "kinetic_energy_and_motion": "Cu 43%, S 22%, Ga 19%; stretches Cu–S"}, {"frequency_cm-1": 144, "symmetry": "A′", "area_percent_of_strongest": null, "kinetic_energy_and_motion": "Cu 55%, Cd 42%"}, {"frequency_cm-1": 167, "symmetry": "A′", "area_percent_of_strongest": null, "kinetic_energy_and_motion": "Cd 48%, Ga 36%, S 15%"}, {"frequency_cm-1": 216, "symmetry": "A″", "area_percent_of_strongest": null, "kinetic_energy_and_motion": "S 73%, Cu 17%; stretches Cu–S"}, {"frequency_cm-1": 240, "symmetry": "A″", "area_percent_of_strongest": null, "kinetic_energy_and_motion": "S 83%; stretches Ga–S"}, {"frequency_cm-1": 244, "symmetry": "A″", "area_percent_of_strongest": null, "kinetic_energy_and_motion": "S 86%"}, {"frequency_cm-1": 248, "symmetry": "A′", "area_percent_of_strongest": null, "kinetic_energy_and_motion": "S 81%"}, {"frequency_cm-1": 252, "symmetry": "A′", "area_percent_of_strongest": null, "kinetic_energy_and_motion": "S 81%, Cd 16%"}, {"frequency_cm-1": 271, "symmetry": "A′", "area_percent_of_strongest": null, "kinetic_energy_and_motion": "S 75%"}, {"frequency_cm-1": 282, "symmetry": "A′", "area_percent_of_strongest": null, "kinetic_energy_and_motion": "S 82%"}, {"frequency_cm-1": 296, "symmetry": "A″", "area_percent_of_strongest": null, "kinetic_energy_and_motion": "S 83%, Cd 17%"}, {"frequency_cm-1": 308, "symmetry": "A′", "area_percent_of_strongest": null, "kinetic_energy_and_motion": "S 91%"}, {"frequency_cm-1": 322, "symmetry": "A′", "area_percent_of_strongest": null, "kinetic_energy_and_motion": "S 92%"}, {"frequency_cm-1": 326, "symmetry": "A′", "area_percent_of_strongest": null, "kinetic_energy_and_motion": "S 70%, Ga 30%; stretches Ga–S"}, {"frequency_cm-1": 341, "symmetry": "A′", "area_percent_of_strongest": null, "kinetic_energy_and_motion": "S 88%; stretches Ga–S"}], "optical_modes_by_where_symmetry_allows_them": {"Raman and infrared": "14A′ + 7A″"}, "mean_electronic_permittivity": null}, "structure": {"cell": {"a": 14.671, "b": 3.923, "c": 6.804, "beta": 116.66}, "sites": [["Cu", "2a", 0, 0, 0], ["Cd", "2a", 0.2404, 0, 0.8885], ["Cd", "2a", 0.744, 0, 0.4193], ["Ga", "2a", 0.4957, 0, 0.4688], ["S", "2a", 0.045, 0, 0.6993], ["S", "2a", 0.3212, 0, 0.3088], ["S", "2a", 0.5526, 0, 0.2066], ["S", "2a", 0.8247, 0, 0.8229]], "relaxed_in": "r²SCAN", "starting_structure": "a calculated one from the Alexandria database"}, "ground_state": {"method": "r²SCAN", "program": "dft", "energy_above_hull_meV_per_atom": 74, "magnetic_order": "none"}, "notes_on_the_results": {"notes": ["In r²SCAN the crystal has almost no gap, so any laser would be in resonance.", "In r²SCAN the least direct gap is only 0.28 eV, under our limit of 0.3 eV, below which the response to a field may not be converged.", "In r²SCAN the least direct gap is only 0.28 eV, under our limit of 0.7 eV, below which a response of third order depends strongly on the gap, and may not be converged. So the lines' areas, the permittivity and any longitudinal frequency are unsettled, and nothing that rests on them counts as a value.", "Its lines under 50 cm⁻¹ aren't counted among the strongest, in the shares or in the efficiencies. They lie close to the laser's own line, and their areas go nearly as the inverse square of an unsure frequency. As calculated, and in percent of the strongest line above 50 cm⁻¹, those areas are 4 at 47 and 18 at 49 cm⁻¹.", "By the unsettled areas, the line of largest area above 50 cm⁻¹, at 341 cm⁻¹ and of symmetry A′, has an efficiency of 10842 × 10⁻⁹ per cm and steradian, and 21% of the area of all the transverse lines above 50 cm⁻¹. Together, they have 50676 × 10⁻⁹ per cm and steradian.", "In the vibration at 341 cm⁻¹, with the largest move of an atom taken as 0.1 Å, the first-order changes of length include −0.01 to +0.12 Å for Ga–S (2.28 to 2.41 Å long, and changing most at 2.29) and −0.05 to 0.00 Å for Cd–S (2.45 to 2.56 Å long, and changing most at 2.52).", "For the three strongest lines above 50 cm⁻¹ by the unsettled areas, the sites with at least 15% of the kinetic energy are: S2 (59%) and S3 (25%) in the A′ line at 341 cm⁻¹; S3 (53%) and Ga (30%) in the A′ line at 326 cm⁻¹; S4 (67%) and S2 (18%) in the A′ line at 322 cm⁻¹. An element's sites are numbered in the structure's order.", "With a least direct gap of only 0.28 eV in r²SCAN, the Raman strengths are rough, and in our test a gap of 1.2 eV gave ZnO the wrong strongest line. They grow fast as a gap narrows, so any error in the gap shows in them, and a laser of 2.33 eV that is near the real gap, or above it, gives other strengths, by resonance.", "Polar modes are given at their transverse frequencies, with only the Raman area that is scattered within about 15 cm⁻¹ of those. Their longitudinal and oblique waves scatter at other frequencies, up to 354 cm⁻¹, and are left out of the lines, the total and the shares."]}, "run_times": {"this_property": ["r²SCAN DFPT Γ-point phonons with their ground state, 2 runs (8 atoms): 47 s (240 k-points) and 2.5 min (960 k-points) on 16 vCPUs (AMD EPYC).", "r²SCAN DFPT Γ-point phonons, permittivity and Born charges with their ground state (8 atoms, 240 k-points, further k-points of its own for the field's response): 1.9 min on 16 vCPUs (AMD EPYC).", "r²SCAN DFPT Raman tensors and χ⁽²⁾ with their ground state (8 atoms, 48 k-points, 384-point k-mesh for the density and further k-points of its own for the field's response): 14 min on 16 vCPUs (AMD EPYC).", "Together these used 5.2 vCPU-hours."]}}